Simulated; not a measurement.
{"formula": "BaSe", "space_group": "Fm-3m", "property": "Bader charges", "method": {"name": "r²SCAN+rVV10, with Bader's analysis of the density", "program": "our DFT code", "known_error": "In our tests on over 100 crystals, our DFT code's and VASP's mean charges of an element differed by 0.01 e in the median, and by about 0.3 e at most, in perchlorates, where our DFT code's match a calculation with all the electrons."}, "notes": ["A Bader charge is not an oxidation state: in a salt it's usually smaller, and in an alloy it also counts how the atoms share the space.", "Our own script averages the atoms' charges, and gives any maximum of the density on a bond between two like atoms of a non-metal or metalloid to those atoms.", "The remaining notes are on the crystal's structure and ground state.", "The gap in r²SCAN+rVV10 is typically 20 to 30% too narrow, by our tests."], "structure": {"cell": {"a": 6.608}, "sites": [["Ba", "4a", 0, 0, 0], ["Se", "4b", 0.5, 0.5, 0.5]], "relaxed_in": "r²SCAN+rVV10", "starting_structure": "a measured one from the Crystallography Open Database"}, "values": {"mean_charges_e": {"Ba": 1.44, "Se": -1.44}, "mean_basin_volumes_Å3": {"Ba": 28.5, "Se": 43.6}}, "ground_state": {"method": "r²SCAN+rVV10", "program": "our DFT code", "energy_above_hull_meV_per_atom": 0, "magnetic_order": "none"}, "run_times": {"this_property": ["Our DFT code, r²SCAN+rVV10 single point with Bader charges (2 atoms, 8×8×8 k-mesh): 3 s on 4 vCPUs (AMD EPYC)."]}}